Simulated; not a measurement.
{"formula": "YAgW2O8", "space_group": "P-1", "property": "orbital make-up of the electronic states", "method": {"name": "r²SCAN, with Löwdin's projections of the states", "program": "our DFT code", "known_error": "In our tests on 61 crystals, our DFT code and VASP agreed within 0.05 eV on a centre and 1 point on a share nine times in ten, but another choice of orbitals often changes a share by 10 to 60% of itself, and typically moves a centre by 0.1 eV, or by 0.3 for an early metal's d and 0.7 for a metal's p."}, "notes": ["Our DFT code projects the states on free atoms' orbitals, made orthogonal by Löwdin's method, and our own script averages over energy, so counts and shares are approximate.", "A shell's centre is the mean energy of the middle 80% of its filled states, over all its element's atoms, and its marks are the means around their 10% and 90% points. Its count includes its share of the bonds, so a formally empty shell has one too.", "What a shell has below the lowest energy that is counted, as in the 2s bands of N, O and F, is left out, so its count can be short.", "Energies are from the valence-band top, and states are counted down to −12 eV. A shell may have gaps between its marks, so its centre is a mean and needn't be a level. Weight in a distant band can pull a mark far out, and the centre too.", "The shares of the highest filled and the lowest empty state are means over any states that are degenerate with them. Those within 0.3 eV can differ, since a flatter band nearby can outweigh that state.", "The rest of the states lies in shells that aren't named, such as most elements' outer s, or in no orbital, as between the atoms. Most metals' empty p shells aren't projected on, so their neighbours' counts and shares take in part of that weight.", "The d shell of Y is wide enough to take in part of the neighbours' states, so its weight in the filled states can be too high.", "These states are calculated without spin–orbit coupling, which would split W 5d.", "The remaining notes are on the crystal's structure and ground state.", "r²SCAN puts Cu's and Ag's filled d levels too high, so such a compound's gap is typically 0.8 to 1.5 eV too narrow, and can close."], "structure": {"cell": {"a": 5.199, "b": 5.708, "c": 6.3, "alpha": 63.64, "beta": 68.54, "gamma": 87.55}, "sites": [["Ag", "1a", 0, 0, 0], ["Y", "1e", 0.5, 0.5, 0], ["W", "2i", 0.2609, 0.8208, 0.481], ["O", "2i", 0.1303, 0.1916, 0.3137], ["O", "2i", 0.2482, 0.7138, 0.2614], ["O", "2i", 0.2894, 0.5221, 0.7315], ["O", "2i", 0.3881, -0.0309, 0.7196]], "relaxed_in": "r²SCAN", "starting_structure": "a calculated one from the Materials Project"}, "values": {"filled_shells": {"Ag 4d": {"electrons_per_atom": 9.8, "centre_eV": -1.92, "lower_mark_eV": -4.0, "upper_mark_eV": -0.7}, "Y 4d": {"electrons_per_atom": 1.0, "centre_eV": -4.83, "lower_mark_eV": -6.8, "upper_mark_eV": -2.6}, "W 5d": {"electrons_per_atom": 3.1, "centre_eV": -5.71, "lower_mark_eV": -6.9, "upper_mark_eV": -3.4}, "O 2p": {"electrons_per_atom": 4.8, "centre_eV": -4.12, "lower_mark_eV": -6.5, "upper_mark_eV": -2.1}}, "shares_within_0.3_eV_of_the_valence_band_top_percent": {"Ag 4d": 53, "O 2p": 37, "W 5d": 5, "the rest": 5}, "shares_within_0.3_eV_of_the_conduction_band_bottom_percent": {"W 5d": 65, "O 2p": 21, "Y 4d": 7, "Ag 4d": 1, "the rest": 6}, "shares_of_the_highest_filled_state_percent": {"Ag 4d": 50, "O 2p": 43, "W 5d": 2, "the rest": 4}, "shares_of_the_lowest_empty_state_percent": {"W 5d": 68, "O 2p": 17, "Y 4d": 11, "the rest": 4}}, "ground_state": {"method": "r²SCAN", "program": "our DFT code", "energy_above_hull_meV_per_atom": 51, "magnetic_order": "none"}, "notes_on_the_results": {"notes": ["The remaining notes are on the crystal's structure and ground state.", "The crystal lies 51 meV per atom above another structure of this formula, one from the Materials Project in space group C2/m."]}, "run_times": {"this_property": ["Our DFT code, r²SCAN single point with density of states (12 atoms, 150 k-points, 1,452-point k-mesh for the density of states): 36 s on 16 vCPUs (AMD EPYC)."]}}